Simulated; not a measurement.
{"formula": "Rb2PdF6", "space_group": "Fm-3m", "property": "doping limits", "method": {"name": "r²SCAN supercells of the charged native defects, at one k-point, corrected for their size, and set against HSE06's band edges", "program": "VASP 6.6.1, with our DFT code for the band edges and the permittivity, and pydefect 0.10.1 for the correction", "known_error": "Where two crystals' limits differed by 0.75 eV or more, the one with the lower value had reached the higher measured carrier density in 26 of 26 p-type pairs, mostly against three oxides, and 36 of 47 n-type ones, and in wide gaps the limits can be too hopeful by 0.7 eV or more."}, "notes": ["A limit is the Fermi level at which the first of these native defects costs nothing, and says nothing of whether a dopant dissolves or is shallow. The growth may be as rich in F as the element is at 0 K, and isn't limited by the hot gas.", "The remaining notes are on the crystal's structure and ground state.", "In our tests on compounds of Rh, Ir, Pd, Pt or Au with oxygen or a halogen, the gap in r²SCAN was typically 30 to 50% narrower than HSE06's, which may itself be too wide."], "caution": "Some of these results are doubtful; see the notes after them.", "values": {"host_band_gap_eV": 4.61, "p_type_limit_above_valence_band_eV": null, "n_type_limit_below_conduction_band_eV": -0.36, "growth_for_these_limits": "the best for each doping", "are_only_lower_bounds": true}, "structure": {"cell": {"a": 8.538}, "sites": [["Rb", "8c", 0.25, 0.25, 0.25], ["Pd", "4a", 0, 0, 0], ["F", "24e", 0.2246, 0, 0]], "relaxed_in": "r²SCAN", "starting_structure": "a calculated one from the Materials Project"}, "ground_state": {"method": "r²SCAN", "program": "our DFT code", "energy_above_hull_meV_per_atom": 0, "magnetic_order": "none"}, "notes_on_the_results": {"notes": ["The limits are from vacancies of Rb, Pd and F; the vacancy of a whole PdF₆ ion; interstitial Rb, Pd and F; the antisites F on Rb, F on Pd, Rb on F, Pd on F, Pd on Rb and Rb on Pd. Net charges are in brackets, with any spin. With its electrons paired, each is taken at its usual charges, or, if it has none, at growing charges of both signs, up to one that is too great for it, and beyond 4 only as far as its ions' full charges lead. Unpaired electrons are tried where one of those states has a level for them. A listed state needn't be the defect's stable one anywhere in the gap, and at a high charge may include carriers that the host traps beside it. No molecular ion was calculated as an interstitial. The supercell has 54 atoms, and its images lie 10.5 Å apart. There, at one mean-value k-point, away from Γ, VASP relaxed 73 defect structures with PBEsol, and then, with r²SCAN, each defect's best at each charge that it held. A relaxation stops, often at its first step in the second functional, once it is predicted to gain under 4 meV more in the first or 8 meV in the second, and that gain is counted. One that runs out of steps may have up to 50 meV left. The size correction (after Kumagai and Oba) uses a static permittivity of 4.9.", "Aligned by the mean electrostatic potential, HSE06's valence-band top lies 1.32 eV below r²SCAN's, and its conduction-band bottom 0.54 eV above r²SCAN's, whose gap is 2.75 eV with the supercell's settings. In compounds of Pd, HSE06's gap may err either way, and the limits with it, which we haven't checked. The chemical potentials are bounded by the crystal's competing phases, calculated in our DFT code with r²SCAN at 0 K. Any lower form of its own formula is ignored.", "p-type limit: not settled, since a calculation gave no energy for interstitial Pd (4+) and Pd on Rb (3+), which might pin first. The structures that did settle put it at −0.50 eV or more, counted from the valence-band top into the gap. Only with the Fermi level at that value would the PdF₆ vacancy (2+) and interstitial F (+) cost nothing. This is with chemical potentials, counted from the elements at 0 K, of −6.61 eV for Rb, −6.08 eV for Pd and −0.29 eV for F, in equilibrium with solid RbPdF₅ (structure by analogy). The limit depends on how stable solid RbPdF₅ really is, for which only a predicted structure was used.", "In that growth, with the Fermi level at the valence-band top, the formation energies, in the order in which the donors would pin it, are 1.00 eV for the PdF₆ vacancy (2+), 0.50 eV for interstitial F (+), 1.03 eV for interstitial Rb (+), 1.22 eV for the F vacancy (+), 2.68 eV for Rb on F (2+, spin 1), 4.64 eV for Pd on F (3+, spin 1), 5.09 eV for Pd on F (2+, spin 1/2), 3.26 eV for Rb on F (+, spin 1/2) and 6.70 eV for Pd on F (+, spin 1). Around the PdF₆ vacancy (2+), its 8 nearest Rb (at first 3.70 Å away) move about 0.25 Å outwards, counted from where the ion's middle was.", "n-type limit: −0.36 eV, counted from the conduction-band bottom into the gap, and so inside the band. Only with the Fermi level there would the Rb vacancy (−) and Pd on F (3−, spin 1) cost nothing. In a gap this wide, the error in that edge leaves it open whether n-type doping is hindered. This is in the growth that favours n-type doping most, with chemical potentials, counted from the elements at 0 K, of −3.71 eV for Rb, −1.44 eV for Pd and −2.03 eV for F, in equilibrium with solid RbF from the Materials Project.", "In that growth, with the Fermi level at the conduction-band bottom, the formation energies, in the order in which the acceptors would pin it, are 0.36 eV for the Rb vacancy (−), 1.09 eV for Pd on F (3−, spin 1), 0.60 eV for the F vacancy (−), 1.42 eV for Pd on F (2−, spin 3/2), 1.11 eV for interstitial F (−), 4.18 eV for Rb on Pd (3−), 2.92 eV for F on Rb (2−), 5.94 eV for the Pd vacancy (4−), 5.33 eV for the Pd vacancy (3−, spin 1/2), 9.53 eV for F on Pd (5−), 7.80 eV for F on Pd (4−, spin 1/2), 7.15 eV for F on Pd (3−), 2.40 eV for Pd on F (−), 2.99 eV for F on Rb (−, spin 1/2), 7.26 eV for F on Pd (2−, spin 1/2) and 8.40 eV for F on Pd (−, spin 1). Where a defect costs more at a greater charge, by these energies it never takes that charge with the Fermi level in the gap. For Rb on F (−) and Rb on Pd (2−) there is only a rough estimate from PBEsol, by which each would pin the Fermi level later. Around the Rb vacancy (−), its 12 nearest F (at first 3.03 Å away) move about 0.15 Å outwards.", "F on Rb (2+), F on Rb (+), Rb on F (4+), Rb on F (3+), Pd on F (5+) and Pd on F (4+) are left out, since each doesn't hold that charge here, and takes electrons from the valence band or from distant atoms. F on Rb (4−), F on Rb (3−) and Rb on F (2−) are left out, since each doesn't hold that charge here, and gives electrons to the conduction band or to distant atoms. F on Pd (+) and F on Pd (3+) are left out, since each gave no energy, so a limit may in truth lie deeper in the gap. Whether a defect holds a charge was tested only in PBEsol or r²SCAN, so a state that is left out might be held with the Fermi level between r²SCAN's band edge and HSE06's. The n-type limit lies beyond r²SCAN's own band edge, so such a state could pin the Fermi level sooner. One of the runs for each of F on Rb (2+), F on Rb (2−) and F on Pd (−, spin 1) gave no usable energy, so a cheaper form may have been missed.", "A self-trapped electron in the perfect crystal, which isn't counted here, costs nothing with the Fermi level 1.33 eV below the conduction-band bottom, so by this method it pins the Fermi level there first.", "Another form of this crystal is 2 meV per atom lower, so this one may be unstable to a distortion that this supercell can't hold."]}, "run_times": {"this_property": ["Our DFT code, r²SCAN single point (9 atoms, 4×4×4 k-mesh): 6 s on 4 vCPUs (AMD EPYC).", "Our DFT code, HSE06 single point (9 atoms, 4×4×4 k-mesh): 11 s on 16 vCPUs (AMD EPYC).", "Our DFT code, r²SCAN single point with band energies (9 atoms, 5×5×5 k-mesh, bands at 4 k-points): 7 s on 4 vCPUs (AMD EPYC).", "Our DFT code, r²SCAN DFPT Γ-point phonons, permittivity and Born charges with their ground state (9 atoms, 5×5×5 k-mesh, further k-points of its own for the field's response): 17 s on 16 vCPUs (AMD EPYC).", "pydefect, finite-size charge corrections, 95 runs: 2 to 4 s each on 4 vCPUs, summing to 3.7 min.", "Its runs, timed or not, include those on the perfect crystal, and any on an element, but not those behind its hull of competing phases."]}}